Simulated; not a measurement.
{"formula": "Sc2Ir5ZnSi2", "space_group": "P4/mbm", "property": "Mössbauer parameters", "of": {"nucleus": "193Ir"}, "method": {"name": "r²SCAN", "program": "dft", "known_error": "These runs use's own PAW data, which differ from the ground state's."}, "notes": ["Spin–orbit coupling is left out, which can move the gradients at and beside Ir. In our tests it moved some heavy elements' by next to nothing, and Bi's in Bi₂Se₃ by over half."], "values": {"sites": {"Ir1": {"isomer_shift_mm_per_s": 0.4, "quadrupole_splitting_mm_per_s": 3.04, "Vzz_1e21_V_per_m2": 19.3, "asymmetry": 0.36, "Vzz_axis": "along c"}, "Ir2": {"isomer_shift_mm_per_s": -0.24, "quadrupole_splitting_mm_per_s": 3.24, "Vzz_1e21_V_per_m2": 20.1, "asymmetry": 0.53, "Vzz_axis": "along c"}}, "mean_isomer_shift_mm_per_s": -0.11}, "structure": {"cell": {"a": 9.389, "c": 3.408}, "sites": [["Sc", "4g", 0.1725, 0.6725, 0], ["Ir", "2c", 0, 0.5, 0.5], ["Ir", "8j", 0.0695, 0.2067, 0.5], ["Zn", "2a", 0, 0, 0], ["Si", "4g", 0.3717, 0.8717, 0]], "relaxed_in": "r²SCAN", "starting_structure": "a calculated one from the Alexandria database"}, "ground_state": {"method": "r²SCAN", "program": "dft", "energy_above_hull_meV_per_atom": 6, "magnetic_order": "none"}, "notes_on_the_results": {"notes": ["The parameters are for atoms at rest. Velocities are for the γ ray of 73 keV. The splitting has the sign of eQVzz, for the ground level's tabulated quadrupole moment Q of +751 mb (Stone, IAEA, INDC(NDS)-0833, 2021). A site's number counts its element's sites in the structure's order.", "By Löwdin's projections in the DFT code, Ir1's d orbitals hold 8.13 electrons, and dxy + dx²−y² − (dxz + dyz)/2 − dz² is −0.02, with z along the axis of Vzz; Ir2's d orbitals hold 8.19 electrons, and dxy + dx²−y² − (dxz + dyz)/2 − dz² is −0.03, with z along the axis of Vzz. These counts move charge from anions to cations, so they compare only between sites with like neighbours, and to about 0.03 electron. A positive imbalance makes Vzz more positive, but uneven p orbitals, which aren't counted, often outweigh it.", "The isomer shift is against Ir metal, from the density at the nucleus by a straight line that is fitted to the measured shifts of 7 sites. So few sites make the known error itself unsure, and five of them are complex ions, which we calculated in salts of our own choice."]}, "run_times": {"this_property": ["r²SCAN single point with electric field gradients (20 atoms, 600 k-points): 1.7 min on 4 vCPUs (Intel Xeon).", "r²SCAN single point with electric field gradients on a coarser k-mesh as a check (20 atoms, 288 k-points): 82 s on 4 vCPUs (Intel Xeon).", "r²SCAN single point (20 atoms, 288 k-points): 21 s on 16 vCPUs (AMD EPYC).", "Together these used 18 vCPU-minutes."]}}